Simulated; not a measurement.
{"formula": "Ba5InSe6", "space_group": "C2/m", "property": "orbital make-up of the electronic states", "method": {"name": "r²SCAN+rVV10, with Löwdin's projections of the states", "program": "our DFT code", "known_error": "In our tests on 61 crystals, our DFT code and VASP agreed within 0.05 eV on a centre and 1 point on a share nine times in ten, but another choice of orbitals often changes a share by 10 to 60% of itself, and typically moves a centre by 0.1 eV, or by 0.3 for an early metal's d and 0.7 for a metal's p."}, "notes": ["Our DFT code projects the states on free atoms' orbitals, made orthogonal by Löwdin's method, and our own script averages over energy, so counts and shares are approximate.", "A shell's centre is the mean energy of the middle 80% of its filled states, over all its element's atoms, and its marks are the means around their 10% and 90% points. Its count includes its share of the bonds, so a formally empty shell has one too.", "Energies are from the valence-band top, and states are counted down to −17 eV. A shell may have gaps between its marks, so its centre is a mean and needn't be a level. Weight in a distant band can pull a mark far out, and the centre too.", "The shares of the highest filled and the lowest empty state are means over any states that are degenerate with them. Those within 0.3 eV can differ, since a flatter band nearby can outweigh that state.", "The rest of the states lies in shells that aren't named, such as most elements' outer s, or in no orbital, as between the atoms. Most metals' empty p shells aren't projected on, so their neighbours' counts and shares take in part of that weight.", "The empty d shell of Ba is projected on for the shares, and not for the counts.", "The d shell of Ba is wide enough to take in part of the neighbours' states, so its weight in the filled states can be too high.", "These states are calculated without spin–orbit coupling, which would split Ba 5p, In 5p and Se 4p.", "The remaining notes are on the crystal's structure and ground state.", "r²SCAN+rVV10 can choose the wrong magnetic order, or give one to a crystal that really has none."], "caution": "The crystal's structure or ground state is in some doubt; see the notes after the results.", "values": {"filled_shells": {"Ba 5p": {"electrons_per_atom": 6.0, "centre_eV": -12.98, "lower_mark_eV": -13.6, "upper_mark_eV": -11.9}, "In 5s": {"electrons_per_atom": 1.5, "centre_eV": -3.95, "lower_mark_eV": -5.8, "upper_mark_eV": 0.0}, "In 5p": {"electrons_per_atom": 1.4, "centre_eV": null, "lower_mark_eV": null, "upper_mark_eV": -2.2}, "Se 4p": {"electrons_per_atom": 5.3, "centre_eV": -1.98, "lower_mark_eV": -3.1, "upper_mark_eV": -1.4}}, "shares_within_0.3_eV_of_the_valence_band_top_percent": {"Se 4p": 40, "In 5s": 38, "Ba 5d": 15, "the rest": 6}, "shares_within_0.3_eV_of_the_conduction_band_bottom_percent": {"In 5s": 42, "Se 4p": 36, "Ba 5d": 17, "the rest": 6}, "shares_of_the_highest_filled_state_percent": {"Se 4p": 41, "In 5s": 39, "Ba 5d": 15, "the rest": 5}, "shares_of_the_lowest_empty_state_percent": {"In 5s": 40, "Se 4p": 36, "Ba 5d": 14, "the rest": 10}}, "structure": {"cell": {"a": 7.974, "b": 13.807, "c": 7.969, "beta": 109.51}, "sites": [["Ba", "2a", 0, 0, 0], ["Ba", "4g", 0, 0.3332, 0], ["Ba", "4h", 0, 0.1665, 0.5], ["In", "2d", 0, 0.5, 0.5], ["Se", "4i", 0.2606, 0, 0.7427], ["Se", "8j", 0.2411, 0.3397, 0.7425]], "relaxed_in": "r²SCAN+rVV10", "starting_structure": "a calculated one from the Alexandria database"}, "ground_state": {"method": "r²SCAN+rVV10", "program": "our DFT code", "energy_above_hull_meV_per_atom": 99, "magnetic_order": "antiferromagnetic"}, "notes_on_the_results": {"notes": ["Part of In 5p lies far down, among the s bands, which pull its lower mark down to −12.8 eV, and can pull its centre too, which comes out at −4.22 eV, so neither is given as a value.", "The highest energy at which Ba 5p holds most of the states is −12.77 eV, and the next band begins 0.35 eV above that.", "The remaining notes are on the crystal's structure and ground state.", "In r²SCAN+rVV10, a gap as narrow as this crystal's is often half the real one, or less."]}, "run_times": {"this_property": ["Our DFT code, r²SCAN+rVV10 single point with density of states, 2 runs (24 atoms, 75 k-points, 256-point k-mesh for the density of states, spin-polarised): 4.6 to 5.0 min each on 16 vCPUs (AMD EPYC).", "Of these, the runs added for the analysis of the shells (methods run: r²SCAN+rVV10) used 73 vCPU-minutes.", "Of these, the runs added for the analysis of the band edges (methods run: r²SCAN+rVV10) used 80 vCPU-minutes.", "A calculation may also rest on runs that weren't added for it."]}}